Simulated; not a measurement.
{"formula": "TmMoO4Cl", "space_group": "C2/m", "property": "Seebeck coefficient against doping and temperature", "of": {"carriers": "electrons"}, "method": {"name": "Boltzmann equation at a constant relaxation time, on r²SCAN's bands with spin–orbit coupling", "program": "VASP 6.6.1 and BoltzTraP2 26.3.1", "known_error": "In our only tests with gaps over 1 eV in r²SCAN, on three oxides and TiCoSb, whose gaps reach 2.2 eV, it fell short of all 14 measured coefficients, typically by a third."}, "notes": ["The bands are VASP's, with its own PAW files, since our DFT code can't give spin–orbit coupling with the PAW files that we made to hold 4f in the core. So their gap without the coupling can differ from the ground state's.", "BoltzTraP2 interpolated the bands from 497 k-points that symmetry leaves distinct, and misses further points near the edges by about 1 meV.", "Each mass is that of one parabolic band with as many electrons and the same conductivity or Seebeck coefficient.", "The values without an axis are for grains of all orientations side by side. In so low a symmetry the axes are the conductivity's principal ones, which are found anew at each doping and temperature.", "While one sign of carrier conducts, the coefficient depends on how the relaxation time changes with energy, and not on its length. The second set of values has scattering in proportion to the density of states, which in doped crystals missed measurements by more, nearly always falling short, and sometimes had the wrong sign.", "The highest power factor is sought among the dopings of 10¹⁷ to 10²¹ per cm³ that give the coefficient the carriers' own sign, and leave the Fermi level within 0.5 eV of the gap.", "Doping only moves the Fermi level in the static crystal's bands, which is crude at 10²¹ per cm³. Phonon drag and polarons are left out, and whether the crystal can be so doped or so heated isn't calculated.", "The remaining notes are on the crystal's structure and ground state.", "Tm is calculated as trivalent, with its 4f electrons held in the core, so their moment and levels are left out. Its PAW file is pslibrary's, regenerated with an added f projector that was set by agreement with VASP.", "Tm's empty 4f level may really lie below the conduction band, and narrow the gap.", "The gap in r²SCAN is usually too narrow, unless a real 4f level lies inside it."], "structure": {"cell": {"a": 10.124, "b": 7.128, "c": 6.766, "beta": 107.53}, "sites": [["Tm", "4i", 0.2229, 0, 0.1105], ["Mo", "4i", 0.3626, 0, 0.7314], ["O", "4i", 0.2958, 0, 0.4626], ["O", "4i", 0.456, 0, 0.1973], ["O", "8j", 0.2013, 0.3081, 0.1541], ["Cl", "4i", 0.0091, 0, 0.7648]], "relaxed_in": "r²SCAN", "starting_structure": "a calculated one from the Materials Project"}, "values": {"net_doping_per_cm3": [1e+18, 1e+19, 1e+20, 1e+21], "seebeck_coefficient_microvolt_per_K": {"300 K": [-547, -350, -165, -43], "600 K": [-636, -439, -245, -84], "900 K": [-692, -494, -299, -124]}, "seebeck_coefficient_with_scattering_by_density_of_states_microvolt_per_K": {"300 K": [-494, -299, -122, -3], "600 K": [-580, -382, -190, -22], "900 K": [-630, -432, -236, -53]}, "seebeck_coefficient_by_axis_microvolt_per_K": {"best conducting": {"300 K": [-545, -348, -164, -47], "600 K": [-637, -440, -247, -93], "900 K": [-698, -500, -305, -134]}, "second": {"300 K": [-546, -349, -164, -31], "600 K": [-629, -431, -237, -66], "900 K": [-680, -481, -285, -106]}, "third": {"300 K": [-551, -354, -170, -50], "600 K": [-644, -447, -253, -91], "900 K": [-700, -502, -306, -129]}}, "conductivity_over_relaxation_time_1e18_per_ohm_m_s": {"300 K": [0.018, 0.18, 1.8, 14], "600 K": [0.016, 0.16, 1.6, 12], "900 K": [0.013, 0.13, 1.3, 9.6]}, "conductivity_over_relaxation_time_by_axis_1e18_per_ohm_m_s": {"best conducting": {"300 K": [0.023, 0.23, 2.2, 17], "600 K": [0.02, 0.2, 2.0, 15], "900 K": [0.016, 0.16, 1.6, 12]}, "second": {"300 K": [0.019, 0.19, 1.8, 13], "600 K": [0.016, 0.16, 1.6, 11], "900 K": [0.013, 0.12, 1.2, 8.5]}, "third": {"300 K": [0.013, 0.13, 1.3, 11], "600 K": [0.012, 0.12, 1.2, 9.8], "900 K": [0.01, 0.1, 0.98, 7.8]}}, "fermi_level_above_the_conduction_band_bottom_eV": {"300 K": [-0.1, -0.04, 0.04, 0.21], "600 K": [-0.26, -0.14, -0.01, 0.19], "900 K": [-0.45, -0.27, -0.08, 0.14]}, "conductivity_mass_in_electron_masses": {"300 K": [1.5, 1.6, 1.6, 2.0], "600 K": [1.7, 1.7, 1.8, 2.4], "900 K": [2.2, 2.2, 2.2, 2.9]}, "seebeck_mass_in_electron_masses": {"300 K": [1.5, 1.5, 1.5, 1.4], "600 K": [1.5, 1.5, 1.5, 1.5], "900 K": [1.6, 1.6, 1.6, 1.6]}, "highest_power_factor_over_relaxation_time_1e10_W_per_m_K2_s": {"300 K": 5.0, "600 K": 12, "900 K": 16}, "doping_at_that_power_factor_per_cm3": {"300 K": 1e+20, "600 K": 3e+20, "900 K": 5e+20}, "seebeck_coefficient_at_that_power_factor_microvolt_per_K": {"300 K": -139, "600 K": -157, "900 K": -172}, "gap_of_these_bands_eV": 2.88}, "ground_state": {"method": "r²SCAN", "program": "our DFT code", "energy_above_hull_meV_per_atom": 0, "magnetic_order_without_4f_moments": "none"}, "notes_on_the_results": {"notes": ["The bands have a gap of 2.88 eV, against a gap of 2.89 eV without spin–orbit coupling. The 4f electrons of Tm are held in the core. That leaves out their moments, which would scatter the carriers, and their levels, which may lie in the gap and trap them.", "Within 0.3 eV of their bottom, the conduction bands have minima at the zone-boundary point k = (0, 0, 0.5) (one valley). Here k is in the reciprocal axes of the conventional cell. Valleys with a barrier of under 15 meV between them count as one."]}, "run_times": {"this_property": ["VASP, r²SCAN single point (14 atoms, 24 k-points, light settings): 1.8 min on 4 vCPUs (AMD EPYC).", "VASP, r²SCAN single point (14 atoms, 105 k-points): 97 s on 16 vCPUs (Intel Xeon).", "VASP, r²SCAN single point with band energies (14 atoms, 48 k-points, bands at 193 k-points): 8.5 min on 16 vCPUs (AMD EPYC).", "VASP, r²SCAN+SOC single point with band energies, 3 runs (14 atoms, 48 k-points): from 21 min (bands at 55 k-points) to 60 min (bands at 260 k-points) on 16 vCPUs, summing to 2.3 h.", "BoltzTraP2, band interpolation and Boltzmann transport (14 atoms, 10 bands, 497 irreducible k-points): 5 s on 4 vCPUs (AMD EPYC).", "BoltzTraP2, band interpolation and search for valleys (14 atoms, 10 bands, 497 irreducible k-points): 3 s on 4 vCPUs (AMD EPYC).", "Together these used 40 vCPU-hours."]}}